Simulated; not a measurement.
{"formula": "VAuGa", "space_group": "P4/nmm", "property": "Mössbauer parameters", "of": {"nucleus": "197Au"}, "method": {"name": "r²SCAN", "program": "dft", "known_error": "Those of linear gold(I) were 11 to 38% too small, and those of square-planar gold(III) up to 1.9 mm/s off, most of all where the measured one is near zero. These runs use the DFT code's usual PAW data, as the ground state did."}, "notes": ["The hyperfine field rests on the calculated magnetic order, leaves out its orbital and dipolar parts, which can be as large, and isn't given as a value. It has hardly been tested at this nucleus, and may be several times off.", "Spin–orbit coupling is left out, which can move the gradients at and beside Au. In our tests it moved some heavy elements' by next to nothing, and Bi's in Bi₂Se₃ by over half.", "The gradients are those of the magnetic state, whose order, uneven filling of the orbitals or slight distortion can give a site a gradient or an asymmetry that the structure's symmetry forbids."], "caution": "The crystal's structure or ground state is in some doubt; see the notes after the results.", "values": {"sites": {"Au": {"isomer_shift_mm_per_s": null, "quadrupole_splitting_mm_per_s": -1.19, "Vzz_1e21_V_per_m2": -11.2, "asymmetry": 0, "Vzz_axis": "along c (towards a neighbouring V)", "contact_hyperfine_field_T": null}}}, "structure": {"origin_choice": 2, "cell": {"a": 3.209, "c": 9.017}, "sites": [["V", "2c", 0.25, 0.25, 0.0664], ["Au", "2c", 0.25, 0.25, 0.3876], ["Ga", "2c", 0.25, 0.25, 0.7721]], "relaxed_in": "r²SCAN", "starting_structure": "a calculated one from the Alexandria database"}, "ground_state": {"method": "r²SCAN", "program": "dft", "energy_above_hull_meV_per_atom": 40, "magnetic_order": "antiferromagnetic"}, "notes_on_the_results": {"notes": ["The parameters are for atoms at rest. Velocities are for the γ ray of 77.3 keV. The splitting has the sign of eQVzz, for the ground level's tabulated quadrupole moment Q of +547 mb (Stone, IAEA, INDC(NDS)-0833, 2021).", "At Au the isomer shift comes out as +1.49 mm/s.", "At Au the calculation gives a contact hyperfine field of size 40.0 T.", "By Löwdin's projections in the DFT code, Au's d orbitals hold 9.65 electrons, and dxy + dx²−y² − (dxz + dyz)/2 − dz² is 0.00, with z along the axis of Vzz. These counts move charge from anions to cations, so they compare only between sites with like neighbours, and to about 0.03 electron. A positive imbalance makes Vzz more positive, but uneven p orbitals, which aren't counted, often outweigh it.", "The isomer shift is against a source in Pt, from the density at the nucleus by a straight line that is fitted to the measured shifts of 12 sites. It misses those by nearly a fifth of their range, so the shift isn't given as a value.", "The remaining notes are on the crystal's structure and ground state.", "Only some starts reach its moments, and DFT often gives such a metal moments that the real one lacks, so this one's may not be real.", "Against the structure on which the magnetic orders were first compared, the lowest one's relaxation strains the crystal by up to 1.2%."]}, "run_times": {"this_property": ["r²SCAN single point with electric field gradients (6 atoms, 4,056 k-points, spin-polarised): 5.5 min on 4 vCPUs (Intel Xeon).", "r²SCAN single point with electric field gradients on a coarser k-mesh as a check, 3 runs (6 atoms, 1,960 k-points, spin-polarised): 66 s to 1.8 min each on 4 vCPUs (Intel Xeon), summing to 4.4 min.", "r²SCAN search for the lowest filling of the orbitals with electric field gradients on a coarser k-mesh as a check (6 atoms, 1,960 k-points, spin-polarised): 4.1 min on 4 vCPUs (Intel Xeon).", "r²SCAN single point (6 atoms, 968 k-points, spin-polarised): 2.0 min on 4 vCPUs (AMD EPYC).", "Together these used 64 vCPU-minutes."]}}